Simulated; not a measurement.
{"material": "Al₃Sc(111) on BeO(10−10) (wurtzite structure)", "family": "metal films on oxides and halides", "design": {"metal": "Al3Sc(111)", "substrate": "BeO(10-10)"}, "interface": "Al₃Sc(111) on BeO(10−10) (wurtzite structure)", "metal_structure": "L1₂", "model": "A clean film on a clean face, at 0 K. It is strained to a common cell with at least six of its atoms to a layer, and never to a smaller one or a multiple of that, even where the two lattices match, so it usually meets the face at many different sites. The work of adhesion is the work to part them, or twice the metal's surface energy if that is less. The contact angle follows from it by the Young–Dupré equation.", "method": "r²SCAN+rVV10 with PAW at 450 eV, in the DFT code. The learned potential PET-MAD searched for the face's reconstruction and the film's placing, and DFT relaxed the lowest that it found, with the ceramic's lower half held and the film's outer layers rigid. There is no dipole correction. Each material's crystal and surface energy, and an insulator's band edges, were calculated once beforehand, and aren't among this design's timed runs.", "check_against_measurements": {"summary": "The work of adhesion was compared with published wetting, mostly read at second hand (Harding 1970, Ogino 1973, Li 1992, Gladkikh 2015, and others). Nearly all is of liquid drops, whose works were divided by 0.78, the median ratio of the liquids' measured tensions to the calculated surface energies. On 46 pairs, changes were 0.73 J/m² off, against 0.84 for predicting none, but changes of substrate alone were no better than predicting none, and Fe, Co and Ni on silica came out about 1 J/m² too low. So the least change is supported only for a change of metal. A single contact angle, fitted to all pairs, does better, at 0.60. Pairs that reacted in the laboratory were left out, though some are allowed here, such as Ti on MgO. The angle was not scored, and the height and the barrier are unchecked. Three pairs that were found later, on Y₂O₃ and BaTiO₃, were missed by 0.4 to 0.6 J/m², and leave those figures nearly as they are. Only 16 of the listed crystals were compared, so the rest are unchecked, as are films of Sb, Bi and compounds.", "properties": {"work of adhesion": {"bar": "missed, with an error in a change of 0.73 J/m² where at most 0.45 was allowed, and 73% of signs right where 80% were needed", "least_change_taken_as_resolved": "0.8 J/m²"}}, "failed": {"a work of adhesion's change between two substrates": "an error in a change of 0.68 J/m², against a bar of 0.45 and 0.60 for predicting no change"}}, "warnings": ["The film is perfectly ordered, and none of its elements is let gather at a face. Its contact angle is only formal."], "work_of_adhesion_J_per_m2": 0.51, "work_to_part_J_per_m2": 0.51, "work_to_part_before_sides_relax_J_per_m2": 1.12, "work_to_part_by_PET_MAD_J_per_m2": 0.4, "given_back_as_sides_relax_J_per_m2": {"film": 0.26, "ceramic": 0.35}, "contact_angle_degrees": 131, "metal_surface_energy_J_per_m2": 1.5, "ceramic_surface_energy_mean_of_both_faces_J_per_m2": 1.71, "first_layer_above_highest_ceramic_atom_angstrom": 2.4, "first_layer_to_nearest_ceramic_atom": {"Al–Be": {"least_angstrom": 2.64, "mean_angstrom": 2.92, "film_atoms": 15, "film_atoms_near_the_least": 11, "near_means_within_angstrom": 0.35}, "Al–O": {"least_angstrom": 2.07, "mean_angstrom": 2.88, "film_atoms": 15, "film_atoms_near_the_least": 4, "near_means_within_angstrom": 0.35}, "Sc–Be": {"least_angstrom": 2.69, "mean_angstrom": 3.01, "film_atoms": 5, "film_atoms_near_the_least": 2, "near_means_within_angstrom": 0.35}, "Sc–O": {"least_angstrom": 2.37, "mean_angstrom": 2.93, "film_atoms": 5, "film_atoms_near_the_least": 2, "near_means_within_angstrom": 0.35}}, "in_the_top_angstrom_of_a_cell_of_the_bare_face": "2 O and 2 Be", "area_angstrom2": 140.6, "film_principal_strains": [0.0478, -0.0686], "angle_as_laid_between_film_shortest_in_plane_bond_and_face_shortest_repeat_degrees": 0.0, "k_mesh": [5, 1, 1], "electron_barrier_with_HSE06_edges_eV": 4.7, "ceramic_HSE06_gap_on_its_mesh_eV": 9.63, "barrier_range_over_the_middle_atoms_eV": 0.79, "barrier_definition": "The bulk's HSE06 conduction edge, lined up on the electrostatic potential at the slab's middle atoms, less the slab's r²SCAN+rVV10 Fermi level. The range is the span of those atoms' line-ups. That span is between single sites of a thin, relaxed slab, and isn't the mean's error. In 173 test designs the innermost atoms alone moved the mean by at most about 0.25 eV.", "bulk_HSE06_and_r2SCAN_edges_seconds_on_16_CPUs": 11, "crystals": ["Al₃Sc is indexed in Pm-3m, with a = 4.079 Å, as DFT relaxed it. It started from the Materials Project's entry mp-2121, which PET-MAD relaxed first."], "structure_relaxed_by_PET_MAD": {"cell_angstrom": [[-5.373, 0.0, 0.0], [-2.687, -26.175, 0.0], [0.0, 0.0, 28.341]], "elements": ["Be", "Be", "Be", "Be", "Be", "Be", "Be", "Be", "Be", "Be", "Be", "Be", "O", "O", "O", "O", "O", "O", "O", "O", "O", "O", "O", "O", "Be", "Be", "Be", "Be", "Be", "Be", "Be", "Be", "Be", "Be", "Be", "Be", "O", "O", "O", "O", "O", "O", "O", "O", "O", "O", "O", "O", "Be", "Be", "Be", "Be", "Be", "Be", "Be", "Be", "Be", "Be", "Be", "Be", "O", "O", "O", "O", "O", "O", "O", "O", "O", "O", "O", "O", "Be", "Be", "Be", "Be", "Be", "Be", "Be", "Be", "Be", "Be", "Be", "Be", "O", "O", "O", "O", "O", "O", "O", "O", "O", "O", "O", "O", "Be", "Be", "Be", "Be", "Be", "Be", "Be", "Be", "Be", "Be", "Be", "Be", "O", "O", "O", "O", "O", "O", "O", "O", "O", "O", "O", "O", "Be", "Be", "Be", "Be", "Be", "Be", "Be", "Be", "Be", "Be", "Be", "Be", "O", "O", "O", "O", "O", "O", "O", "O", "O", "O", "O", "O", "Be", "Be", "Be", "Be", "Be", "Be", "Be", "Be", "Be", "Be", "Be", "Be", "O", "O", "O", "O", "O", "O", "O", "O", "O", "O", "O", "O", "Be", "Be", "Be", "Be", "Be", "Be", "Be", "Be", "Be", "Be", "Be", "Be", "O", "O", "O", "O", "O", "O", "O", "O", "O", "O", "O", "O", "Al", "Al", "Al", "Al", "Al", "Al", "Al", "Al", "Al", "Al", "Al", "Al", "Al", "Al", "Al", "Sc", "Sc", "Sc", "Sc", "Sc", "Al", "Al", "Al", "Al", "Al", "Al", "Al", "Al", "Al", "Al", "Al", "Al", "Al", "Al", "Al", "Sc", "Sc", "Sc", "Sc", "Sc", "Al", "Al", "Al", "Al", "Al", "Al", "Al", "Al", "Al", "Al", "Al", "Al", "Al", "Al", "Al", "Sc", "Sc", "Sc", "Sc", "Sc", "Al", "Al", "Al", "Al", "Al", "Al", "Al", "Al", "Al", "Al", "Al", "Al", "Al", "Al", "Al", "Sc", "Sc", "Sc", "Sc", "Sc"], "positions_angstrom": [[-2.687, -22.654, 5.75], [-2.687, -18.292, 5.75], [-2.687, -13.929, 5.75], [-2.687, -9.567, 5.75], [-2.687, -5.204, 5.75], [-5.374, -22.654, 5.75], [-5.374, -18.292, 5.75], [-5.374, -13.929, 5.75], [-5.374, -9.567, 5.75], [-5.374, -5.204, 5.75], [-5.374, -0.842, 5.75], [-2.687, -0.842, 5.75], [-2.688, -19.759, 5.5], [-2.688, -15.397, 5.5], [-2.688, -11.034, 5.5], [-2.688, -6.672, 5.5], [-2.688, -2.309, 5.5], [-5.374, -19.759, 5.5], [-5.374, -15.397, 5.5], [-5.374, -11.034, 5.5], [-5.374, -6.672, 5.5], [-5.374, -2.309, 5.5], [-2.688, -24.122, 5.5], [-5.374, -24.122, 5.5], [-4.031, -20.317, 6.079], [-4.031, -15.955, 6.079], [-4.031, -11.592, 6.079], [-4.031, -7.23, 6.079], [-4.031, -2.868, 6.079], [-6.717, -20.317, 6.079], [-6.717, -15.955, 6.079], [-1.344, -11.592, 6.079], [-1.344, -7.23, 6.079], [-1.344, -2.868, 6.079], [-4.031, -24.68, 6.079], [-6.717, -24.68, 6.079], [-4.031, -17.601, 6.15], [-4.031, -13.239, 6.15], [-4.031, -8.876, 6.15], [-4.031, -4.514, 6.15], [-4.031, -0.152, 6.15], [-6.718, -17.601, 6.15], [-6.718, -13.239, 6.15], [-1.344, -8.876, 6.15], [-1.344, -4.514, 6.15], [-1.344, -0.152, 6.15], [-4.031, -21.964, 6.15], [-6.718, -21.964, 6.15], [-4.03, -21.766, 7.84], [-4.03, -17.404, 7.84], [-4.03, -13.042, 7.84], [-4.03, -8.679, 7.84], [-4.03, -4.317, 7.84], [-6.717, -21.766, 7.84], [-6.717, -17.404, 7.84], [-1.344, -13.042, 7.84], [-1.344, -8.679, 7.84], [-1.344, -4.317, 7.84], [-4.03, -26.129, 7.84], [-6.717, -26.129, 7.84], [-4.03, -20.159, 7.819], [-4.03, -15.796, 7.819], [-4.03, -11.434, 7.819], [-4.03, -7.072, 7.819], [-4.03, -2.709, 7.819], [-6.717, -20.159, 7.819], [-6.717, -15.796, 7.819], [-1.344, -11.434, 7.819], [-1.344, -7.072, 7.819], [-1.344, -2.709, 7.819], [-4.03, -24.521, 7.819], [-6.717, -24.521, 7.819], [-2.687, -19.626, 8.544], [-2.687, -15.263, 8.544], [-2.687, -10.901, 8.544], [-2.687, -6.539, 8.544], [-2.687, -2.176, 8.544], [-5.373, -19.626, 8.544], [-5.373, -15.263, 8.544], [-5.373, -10.901, 8.544], [-5.373, -6.539, 8.544], [-5.373, -2.176, 8.544], [-2.687, -23.988, 8.544], [-5.373, -23.988, 8.544], [-2.687, -17.978, 8.544], [-2.687, -13.616, 8.544], [-2.687, -9.253, 8.544], [-2.687, -4.891, 8.544], [-2.687, -0.528, 8.544], [-5.373, -17.978, 8.544], [-5.373, -13.616, 8.544], [-5.373, -9.253, 8.544], [-5.373, -4.891, 8.544], [-5.373, -0.528, 8.544], [-2.687, -22.341, 8.544], [-5.373, -22.341, 8.544], [-2.688, -21.813, 10.142], [-2.687, -17.448, 10.101], [-2.679, -13.065, 10.094], [-2.69, -8.715, 10.124], [-2.686, -4.358, 10.123], [-5.373, -21.813, 10.142], [-5.374, -17.448, 10.101], [-5.383, -13.065, 10.093], [-5.371, -8.715, 10.123], [-5.374, -4.358, 10.123], [-2.686, -26.159, 10.121], [-5.375, -26.159, 10.122], [-2.687, -20.184, 10.148], [-2.681, -15.809, 10.133], [-2.691, -11.437, 10.143], [-2.684, -7.078, 10.144], [-2.687, -2.711, 10.138], [-5.373, -20.184, 10.147], [-5.379, -15.81, 10.133], [-5.369, -11.437, 10.142], [-5.374, -7.078, 10.145], [-5.372, -2.711, 10.137], [-2.689, -24.526, 10.176], [-5.371, -24.526, 10.176], [-4.031, -19.604, 10.822], [-4.031, -15.252, 10.778], [-4.03, -10.867, 10.845], [-4.029, -6.515, 10.826], [-4.03, -2.162, 10.815], [-6.717, -19.61, 10.817], [-6.717, -15.228, 10.808], [-1.343, -10.898, 10.83], [-1.343, -6.502, 10.827], [-1.342, -2.154, 10.812], [-4.03, -23.98, 10.875], [-6.717, -23.973, 10.879], [-4.029, -17.988, 10.824], [-4.03, -13.625, 10.786], [-4.03, -9.245, 10.894], [-4.03, -4.895, 10.866], [-4.03, -0.53, 10.876], [-6.716, -18.0, 10.819], [-6.717, -13.61, 10.85], [-1.343, -9.267, 10.859], [-1.343, -4.881, 10.873], [-1.343, -0.516, 10.878], [-4.03, -22.369, 10.932], [-6.716, -22.344, 10.912], [-4.03, -22.491, 12.604], [-4.03, -18.11, 12.492], [-4.032, -13.745, 12.361], [-4.03, -9.411, 12.586], [-4.03, -5.045, 12.546], [-6.716, -22.48, 12.579], [-6.717, -18.094, 12.464], [-6.718, -13.767, 12.522], [-1.344, -9.429, 12.483], [-1.342, -5.034, 12.571], [-1.343, -0.689, 12.519], [-4.03, -0.705, 12.513], [-4.031, -19.761, 12.504], [-4.03, -15.389, 12.479], [-4.031, -11.04, 12.543], [-4.029, -6.7, 12.532], [-4.03, -2.333, 12.52], [-6.718, -19.746, 12.562], [-6.717, -15.393, 12.507], [-1.344, -11.078, 12.524], [-1.343, -6.677, 12.516], [-1.342, -2.323, 12.485], [-4.03, -24.135, 12.725], [-6.717, -24.136, 12.573], [-2.701, -20.324, 13.118], [-2.688, -16.053, 12.978], [-2.694, -11.682, 13.124], [-2.684, -7.314, 13.068], [-2.667, -2.966, 13.034], [-5.363, -20.323, 13.119], [-5.373, -16.052, 12.983], [-5.366, -11.683, 13.126], [-5.375, -7.315, 13.058], [-5.393, -2.964, 13.045], [-2.651, -24.756, 13.262], [-5.411, -24.756, 13.269], [-2.68, -17.557, 13.105], [-2.738, -13.239, 13.149], [-2.643, -8.849, 13.23], [-2.702, -4.474, 13.214], [-2.697, -0.176, 13.257], [-5.38, -17.557, 13.104], [-5.325, -13.24, 13.151], [-5.418, -8.848, 13.228], [-5.356, -4.475, 13.219], [-5.362, -0.175, 13.26], [-2.689, -21.884, 13.274], [-5.369, -21.884, 13.274], [-9.398, -19.058, 15.718], [-6.702, -13.874, 15.962], [-6.706, -34.664, 15.911], [-9.396, -29.207, 15.761], [-6.71, -24.151, 15.674], [-5.351, -16.375, 15.792], [-8.049, -11.308, 15.846], [-8.06, -32.287, 15.767], [-10.739, -26.811, 15.277], [-8.027, -21.7, 15.369], [-8.069, -16.373, 15.799], [-5.351, -11.305, 15.852], [-10.728, -32.288, 15.769], [-8.058, -26.815, 15.279], [-5.393, -21.701, 15.369], [-6.711, -19.012, 15.633], [-9.39, -13.748, 15.028], [-9.392, -34.92, 15.293], [-6.708, -29.622, 15.658], [-9.397, -24.259, 15.884], [-6.708, -20.777, 18.036], [-9.398, -15.472, 18.045], [-6.706, -10.274, 18.049], [-6.708, -31.263, 18.071], [-9.395, -26.044, 18.078], [-8.062, -18.188, 18.065], [-5.357, -12.938, 18.07], [-10.723, -33.834, 18.067], [-8.037, -28.564, 18.054], [-5.376, -23.376, 18.11], [-5.36, -18.188, 18.065], [-8.063, -12.941, 18.062], [-8.067, -33.837, 18.065], [-10.754, -28.565, 18.054], [-8.043, -23.376, 18.11], [-9.396, -20.821, 18.076], [-6.712, -15.599, 18.256], [-4.02, -10.288, 18.201], [-9.396, -31.15, 18.093], [-6.71, -25.967, 18.025], [-6.709, -17.241, 20.486], [-9.396, -12.006, 20.486], [-9.396, -32.946, 20.486], [-6.709, -27.711, 20.486], [-9.396, -22.476, 20.486], [-5.366, -19.859, 20.486], [-8.053, -14.624, 20.486], [-8.053, -35.564, 20.486], [-10.739, -30.329, 20.486], [-8.053, -25.094, 20.486], [-8.053, -19.859, 20.486], [-5.366, -14.624, 20.486], [-10.739, -35.564, 20.486], [-8.053, -30.329, 20.486], [-10.739, -25.094, 20.486], [-9.396, -17.241, 20.486], [-6.709, -12.006, 20.486], [-6.709, -32.946, 20.486], [-9.396, -27.711, 20.486], [-6.709, -22.476, 20.486], [-9.396, -18.986, 22.841], [-6.709, -13.751, 22.841], [-6.709, -34.691, 22.841], [-9.396, -29.456, 22.841], [-6.709, -24.221, 22.841], [-5.366, -16.369, 22.841], [-8.053, -11.134, 22.841], [-8.053, -32.074, 22.841], [-10.739, -26.839, 22.841], [-8.053, -21.604, 22.841], [-8.052, -16.369, 22.841], [-5.366, -11.134, 22.841], [-10.739, -32.074, 22.841], [-8.052, -26.839, 22.841], [-5.366, -21.604, 22.841], [-6.709, -18.986, 22.841], [-9.396, -13.751, 22.841], [-9.396, -34.691, 22.841], [-6.709, -29.456, 22.841], [-9.396, -24.221, 22.841]]}, "structure_relaxed_by_DFT": {"cell_angstrom": [[-5.373, 0.0, 0.0], [-2.687, -26.175, 0.0], [0.0, 0.0, 28.341]], "elements": ["Be", "Be", "Be", "Be", "Be", "Be", "Be", "Be", "Be", "Be", "Be", "Be", "O", "O", "O", "O", "O", "O", "O", "O", "O", "O", "O", "O", "Be", "Be", "Be", "Be", "Be", "Be", "Be", "Be", "Be", "Be", "Be", "Be", "O", "O", "O", "O", "O", "O", "O", "O", "O", "O", "O", "O", "Be", "Be", "Be", "Be", "Be", "Be", "Be", "Be", "Be", "Be", "Be", "Be", "O", "O", "O", "O", "O", "O", "O", "O", "O", "O", "O", "O", "Be", "Be", "Be", "Be", "Be", "Be", "Be", "Be", "Be", "Be", "Be", "Be", "O", "O", "O", "O", "O", "O", "O", "O", "O", "O", "O", "O", "Be", "Be", "Be", "Be", "Be", "Be", "Be", "Be", "Be", "Be", "Be", "Be", "O", "O", "O", "O", "O", "O", "O", "O", "O", "O", "O", "O", "Be", "Be", "Be", "Be", "Be", "Be", "Be", "Be", "Be", "Be", "Be", "Be", "O", "O", "O", "O", "O", "O", "O", "O", "O", "O", "O", "O", "Be", "Be", "Be", "Be", "Be", "Be", "Be", "Be", "Be", "Be", "Be", "Be", "O", "O", "O", "O", "O", "O", "O", "O", "O", "O", "O", "O", "Be", "Be", "Be", "Be", "Be", "Be", "Be", "Be", "Be", "Be", "Be", "Be", "O", "O", "O", "O", "O", "O", "O", "O", "O", "O", "O", "O", "Al", "Al", "Al", "Al", "Al", "Al", "Al", "Al", "Al", "Al", "Al", "Al", "Al", "Al", "Al", "Sc", "Sc", "Sc", "Sc", "Sc", "Al", "Al", "Al", "Al", "Al", "Al", "Al", "Al", "Al", "Al", "Al", "Al", "Al", "Al", "Al", "Sc", "Sc", "Sc", "Sc", "Sc", "Al", "Al", "Al", "Al", "Al", "Al", "Al", "Al", "Al", "Al", "Al", "Al", "Al", "Al", "Al", "Sc", "Sc", "Sc", "Sc", "Sc", "Al", "Al", "Al", "Al", "Al", "Al", "Al", "Al", "Al", "Al", "Al", "Al", "Al", "Al", "Al", "Sc", "Sc", "Sc", "Sc", "Sc"], "positions_angstrom": [[-2.687, -22.654, 5.75], [-2.687, -18.292, 5.75], [-2.687, -13.929, 5.75], [-2.687, -9.567, 5.75], [-2.687, -5.204, 5.75], [-5.374, -22.654, 5.75], [-5.374, -18.292, 5.75], [-5.374, -13.929, 5.75], [-5.374, -9.567, 5.75], [-5.374, -5.204, 5.75], [-5.374, -0.842, 5.75], [-2.687, -0.842, 5.75], [-2.688, -19.759, 5.5], [-2.688, -15.397, 5.5], [-2.688, -11.034, 5.5], [-2.688, -6.672, 5.5], [-2.688, -2.309, 5.5], [-5.374, -19.759, 5.5], [-5.374, -15.397, 5.5], [-5.374, -11.034, 5.5], [-5.374, -6.672, 5.5], [-5.374, -2.309, 5.5], [-2.688, -24.122, 5.5], [-5.374, -24.122, 5.5], [-4.031, -20.317, 6.079], [-4.031, -15.955, 6.079], [-4.031, -11.592, 6.079], [-4.031, -7.23, 6.079], [-4.031, -2.868, 6.079], [-6.717, -20.317, 6.079], [-6.717, -15.955, 6.079], [-1.344, -11.592, 6.079], [-1.344, -7.23, 6.079], [-1.344, -2.868, 6.079], [-4.031, -24.68, 6.079], [-6.717, -24.68, 6.079], [-4.031, -17.601, 6.15], [-4.031, -13.239, 6.15], [-4.031, -8.876, 6.15], [-4.031, -4.514, 6.15], [-4.031, -0.152, 6.15], [-6.718, -17.601, 6.15], [-6.718, -13.239, 6.15], [-1.344, -8.876, 6.15], [-1.344, -4.514, 6.15], [-1.344, -0.152, 6.15], [-4.031, -21.964, 6.15], [-6.718, -21.964, 6.15], [-4.03, -21.766, 7.84], [-4.03, -17.404, 7.84], [-4.03, -13.042, 7.84], [-4.03, -8.679, 7.84], [-4.03, -4.317, 7.84], [-6.717, -21.766, 7.84], [-6.717, -17.404, 7.84], [-1.344, -13.042, 7.84], [-1.344, -8.679, 7.84], [-1.344, -4.317, 7.84], [-4.03, -26.129, 7.84], [-6.717, -26.129, 7.84], [-4.03, -20.159, 7.819], [-4.03, -15.796, 7.819], [-4.03, -11.434, 7.819], [-4.03, -7.072, 7.819], [-4.03, -2.709, 7.819], [-6.717, -20.159, 7.819], [-6.717, -15.796, 7.819], [-1.344, -11.434, 7.819], [-1.344, -7.072, 7.819], [-1.344, -2.709, 7.819], [-4.03, -24.521, 7.819], [-6.717, -24.521, 7.819], [-2.687, -19.626, 8.544], [-2.687, -15.263, 8.544], [-2.687, -10.901, 8.544], [-2.687, -6.539, 8.544], [-2.687, -2.176, 8.544], [-5.373, -19.626, 8.544], [-5.373, -15.263, 8.544], [-5.373, -10.901, 8.544], [-5.373, -6.539, 8.544], [-5.373, -2.176, 8.544], [-2.687, -23.988, 8.544], [-5.373, -23.988, 8.544], [-2.687, -17.978, 8.544], [-2.687, -13.616, 8.544], [-2.687, -9.253, 8.544], [-2.687, -4.891, 8.544], [-2.687, -0.528, 8.544], [-5.373, -17.978, 8.544], [-5.373, -13.616, 8.544], [-5.373, -9.253, 8.544], [-5.373, -4.891, 8.544], [-5.373, -0.528, 8.544], [-2.687, -22.341, 8.544], [-5.373, -22.341, 8.544], [-2.687, -21.81, 10.154], [-2.686, -17.446, 10.113], [-2.678, -13.066, 10.116], [-2.69, -8.713, 10.14], [-2.686, -4.356, 10.131], [-5.372, -21.81, 10.154], [-5.374, -17.446, 10.114], [-5.382, -13.066, 10.116], [-5.37, -8.713, 10.14], [-5.373, -4.356, 10.132], [-2.685, -26.15, 10.132], [-5.374, -26.15, 10.132], [-2.687, -20.182, 10.128], [-2.682, -15.8, 10.127], [-2.692, -11.43, 10.138], [-2.686, -7.075, 10.132], [-2.688, -2.706, 10.128], [-5.373, -20.182, 10.128], [-5.379, -15.8, 10.127], [-5.369, -11.43, 10.138], [-5.375, -7.075, 10.133], [-5.372, -2.706, 10.128], [-2.688, -24.519, 10.16], [-5.371, -24.519, 10.159], [-4.03, -19.611, 10.822], [-4.03, -15.259, 10.806], [-4.03, -10.867, 10.867], [-4.03, -6.521, 10.839], [-4.03, -2.16, 10.827], [-6.716, -19.616, 10.822], [-6.717, -15.233, 10.837], [-1.344, -10.901, 10.85], [-1.344, -6.507, 10.835], [-1.343, -2.154, 10.821], [-4.029, -23.981, 10.896], [-6.716, -23.975, 10.888], [-4.03, -17.991, 10.797], [-4.03, -13.617, 10.794], [-4.03, -9.236, 10.889], [-4.03, -4.894, 10.844], [-4.029, -0.52, 10.859], [-6.716, -17.999, 10.795], [-6.717, -13.601, 10.853], [-1.343, -9.26, 10.858], [-1.343, -4.88, 10.845], [-1.342, -0.51, 10.859], [-4.029, -22.355, 10.908], [-6.716, -22.34, 10.9], [-4.028, -22.478, 12.598], [-4.03, -18.107, 12.485], [-4.03, -13.745, 12.395], [-4.03, -9.393, 12.618], [-4.03, -5.033, 12.544], [-6.715, -22.47, 12.59], [-6.716, -18.096, 12.465], [-6.717, -13.762, 12.563], [-1.344, -9.416, 12.507], [-1.343, -5.026, 12.565], [-1.342, -0.672, 12.516], [-4.028, -0.686, 12.514], [-4.029, -19.767, 12.476], [-4.03, -15.387, 12.477], [-4.031, -11.028, 12.538], [-4.03, -6.695, 12.516], [-4.03, -2.319, 12.502], [-6.716, -19.758, 12.506], [-6.717, -15.388, 12.506], [-1.344, -11.072, 12.521], [-1.344, -6.674, 12.49], [-1.343, -2.312, 12.471], [-4.028, -24.134, 12.64], [-6.715, -24.134, 12.562], [-2.69, -20.317, 13.099], [-2.689, -16.05, 13.011], [-2.696, -11.674, 13.138], [-2.679, -7.294, 13.074], [-2.67, -2.953, 13.023], [-5.369, -20.317, 13.1], [-5.372, -16.05, 13.013], [-5.365, -11.674, 13.136], [-5.382, -7.294, 13.073], [-5.389, -2.953, 13.024], [-2.664, -24.739, 13.255], [-5.393, -24.739, 13.257], [-2.682, -17.556, 13.049], [-2.739, -13.227, 13.157], [-2.641, -8.831, 13.228], [-2.699, -4.459, 13.156], [-2.694, -0.162, 13.221], [-5.377, -17.556, 13.049], [-5.322, -13.227, 13.156], [-5.42, -8.831, 13.229], [-5.361, -4.459, 13.154], [-5.363, -0.162, 13.221], [-2.692, -21.88, 13.251], [-5.364, -21.88, 13.251], [-9.4, -19.067, 15.718], [-6.714, -13.896, 15.951], [-6.716, -34.73, 15.97], [-9.4, -29.126, 15.799], [-6.712, -24.158, 15.677], [-5.36, -16.392, 15.801], [-8.056, -11.301, 15.857], [-8.056, -32.312, 15.771], [-10.74, -26.732, 15.257], [-8.032, -21.687, 15.359], [-8.068, -16.393, 15.802], [-5.368, -11.298, 15.858], [-10.746, -32.314, 15.77], [-8.062, -26.734, 15.256], [-5.394, -21.687, 15.36], [-6.713, -19.034, 15.8], [-9.401, -13.731, 15.084], [-9.402, -34.932, 15.327], [-6.713, -29.609, 15.764], [-9.399, -24.241, 15.981], [-6.712, -20.829, 18.105], [-9.399, -15.513, 18.084], [-6.714, -10.336, 18.093], [-6.715, -31.318, 18.127], [-9.4, -26.066, 18.145], [-8.066, -18.199, 18.143], [-5.363, -12.961, 18.095], [-10.735, -33.85, 18.114], [-8.045, -28.579, 18.137], [-5.383, -23.394, 18.198], [-5.361, -18.2, 18.145], [-8.063, -12.961, 18.097], [-8.066, -33.85, 18.116], [-10.756, -28.579, 18.137], [-8.042, -23.394, 18.2], [-9.399, -20.851, 18.096], [-6.712, -15.62, 18.295], [-4.027, -10.317, 18.248], [-9.402, -31.153, 18.099], [-6.714, -25.985, 18.073], [-6.712, -17.274, 20.54], [-9.398, -12.039, 20.54], [-9.398, -32.979, 20.54], [-6.712, -27.744, 20.54], [-9.398, -22.509, 20.54], [-5.368, -19.891, 20.54], [-8.055, -14.656, 20.54], [-8.055, -35.596, 20.54], [-10.742, -30.361, 20.54], [-8.055, -25.126, 20.54], [-8.055, -19.891, 20.54], [-5.368, -14.656, 20.54], [-10.742, -35.596, 20.54], [-8.055, -30.361, 20.54], [-10.742, -25.126, 20.54], [-9.398, -17.274, 20.54], [-6.712, -12.039, 20.54], [-6.712, -32.979, 20.54], [-9.398, -27.744, 20.54], [-6.712, -22.509, 20.54], [-9.398, -19.019, 22.895], [-6.712, -13.784, 22.895], [-6.712, -34.724, 22.895], [-9.398, -29.489, 22.895], [-6.712, -24.254, 22.895], [-5.368, -16.402, 22.895], [-8.055, -11.167, 22.895], [-8.055, -32.106, 22.895], [-10.742, -26.871, 22.895], [-8.055, -21.636, 22.895], [-8.055, -16.402, 22.895], [-5.368, -11.167, 22.895], [-10.742, -32.106, 22.895], [-8.055, -26.871, 22.895], [-5.368, -21.636, 22.895], [-6.712, -19.019, 22.895], [-9.398, -13.784, 22.895], [-9.398, -34.724, 22.895], [-6.712, -29.489, 22.895], [-9.398, -24.254, 22.895]]}, "run_times": ["search of a film's placings with PET-MAD (272 atoms): 226 s on 16 vCPUs (Intel Xeon).", "r²SCAN+rVV10 relaxation of a slab, 5 runs (80 to 272 atoms): 51 to 630 s each on 16 vCPUs (AMD EPYC, Intel Xeon).", "r²SCAN+rVV10 levels of a slab (272 atoms): 117 s on 16 vCPUs (AMD EPYC)."]}